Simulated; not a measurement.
{"formula": "Na6CdBr6Cl2", "space_group": "Fm-3m", "property": "effective masses", "method": {"name": "r²SCAN+rVV10 without spin–orbit coupling or phonons, as the bare bands' conductivity masses, averaged over each edge's carriers at 300 K", "program": "The DFT code and BoltzTraP2 26.3.1", "known_error": "In our tests against HSE06 with spin–orbit coupling, r²SCAN's mean masses were 8% off for the electrons of 12 semiconductors and 13% off for the holes of nine, which were mostly too light."}, "notes": ["The distance to the next band is the least at one k-point, among the states within 0.1 eV of the edge.", "Spin–orbit coupling splits a degenerate valence top, and in our tests on nine cubic crystals made the holes' density-of-states mass 1.8 times lighter.", "The remaining notes are on the crystal's structure and ground state.", "The gap of a halide in r²SCAN+rVV10 is typically 25 to 35% too narrow, by our tests."], "values": {"electron_mass_mₑ": 0.43, "electron_density_of_states_mass_mₑ": 0.42, "effective_density_of_conduction_states_at_300_K_per_cm3": 6.9e+18, "conduction_bottom_at": "Γ", "distance_to_the_next_conduction_band_eV": 1.65, "hole_mass_mₑ": 2.7, "hole_density_of_states_mass_mₑ": 9.2, "effective_density_of_valence_states_at_300_K_per_cm3": 6.9e+20, "valence_top_at": "Γ", "distance_to_the_next_valence_band_eV": 0.0}, "structure": {"cell": {"a": 11.565}, "sites": [["Na", "24d", 0, 0.25, 0.25], ["Cd", "4a", 0, 0, 0], ["Br", "24e", 0.2414, 0, 0], ["Cl", "8c", 0.25, 0.25, 0.25]], "relaxed_in": "r²SCAN+rVV10", "starting_structure": "a calculated one, made by putting other elements into a structure from the Materials Project or the Crystallography Open Database and relaxing it with the learned potential PET-OMat"}, "ground_state": {"method": "r²SCAN+rVV10", "program": "dft", "energy_above_hull_meV_per_atom": 9, "magnetic_order": "none"}, "notes_on_the_results": {"notes": ["Two bands meet at the valence top, to within 5 meV."]}, "run_times": {"this_property": ["r²SCAN+rVV10 single point with band energies, 2 runs (15 atoms, 3×3×3 k-mesh): 9 s (bands at 1 k-point) and 10 s (bands at 10 k-points) on 4 vCPUs (Intel Xeon).", "r²SCAN+rVV10 single point with band energies, 5 runs (15 atoms, 3×3×3 k-mesh): from 6 s (bands at 26 k-points) to 13 s (bands at 320 k-points) on 16 vCPUs, summing to 47 s.", "BoltzTraP2, band interpolation and Boltzmann transport (15 atoms, 9 bands, 208 irreducible k-points): 5 s on 4 vCPUs (AMD EPYC).", "Together these used 14 vCPU-minutes."]}}